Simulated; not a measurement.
{"formula": "Al2Te5", "space_group": "C2/m", "property": "electric field gradients and quadrupole couplings", "method": {"name": "r²SCAN+rVV10", "program": "dft", "known_error": "In our tests on 74 crystals, 83 quadrupole couplings of various elements lay typically 10% from the measured ones, and within 25% four times in five, though small ones can be far off."}, "notes": ["The gradients are for atoms at rest. Vzz is the tensor's principal value of largest size. A coupling is the size of eQVzz/h, for the isotope's tabulated quadrupole moment Q (Stone, IAEA, INDC(NDS)-0833, 2021). A site's number counts its element's sites in the structure's order.", "Spin–orbit coupling is left out, which can move the gradients at and beside Te. In our tests it moved some heavy elements' by next to nothing, and Bi's in Bi₂Se₃ by over half.", "The remaining notes are on the crystal's structure and ground state.", "Without spin–orbit coupling, a narrow gap in r²SCAN+rVV10 of a compound of Sb, Te, Hg or Tl can be too wide as well as too narrow."], "caution": "Some of these results are doubtful; see the notes after them.", "values": {"sites": {"Al": {"Vzz_1e21_V_per_m2": -1.62, "asymmetry": 0.04, "Vzz_axis": "towards a neighbouring Te", "isotope": "27Al", "quadrupole_coupling_size_MHz": 5.73, "highest_NQR_line_MHz": 1.72}, "Te1": {"Vzz_1e21_V_per_m2": -101, "asymmetry": 0.06}, "Te2": {"Vzz_1e21_V_per_m2": -9.74, "asymmetry": 0.85}, "Te3": {"Vzz_1e21_V_per_m2": 4.57, "asymmetry": 0.94}}}, "structure": {"cell": {"a": 13.706, "b": 4.168, "c": 9.944, "beta": 126.8}, "sites": [["Al", "4i", 0.3726, 0, 0.5972], ["Te", "2a", 0, 0, 0], ["Te", "4i", 0.182, 0, 0.607], ["Te", "4i", 0.4116, 0, 0.1242]], "relaxed_in": "r²SCAN+rVV10", "starting_structure": "a calculated one from the Materials Project"}, "ground_state": {"method": "r²SCAN+rVV10", "program": "dft", "energy_above_hull_meV_per_atom": 0, "magnetic_order": "none"}, "notes_on_the_results": {"notes": ["By Löwdin's projections, Al's p orbital along the axis of Vzz holds 0.63 electrons, and the two across it 0.59 each on average. These counts move charge from anions to cations, so they compare only between sites with like neighbours, and to about 0.03 electron. So small an imbalance says little about the gradient.", "Where the asymmetry is near 1, Vzz's sign and axis say little."]}, "run_times": {"this_property": ["r²SCAN+rVV10 single point with electric field gradients (7 atoms, 180 k-points): 14 s on 4 vCPUs (AMD EPYC).", "r²SCAN+rVV10 single point (7 atoms, 180 k-points): 19 s on 4 vCPUs (AMD EPYC).", "Together these used 2.2 vCPU-minutes."]}}